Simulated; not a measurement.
{"formula": "TlCuTcF6", "space_group": "P312", "property": "effective masses", "method": {"name": "r²SCAN without spin–orbit coupling or phonons, as the bare bands' conductivity masses, averaged over each edge's carriers at 300 K", "program": "The DFT code and BoltzTraP2 26.3.1"}, "notes": ["A carrier's mass is the harmonic mean over directions.", "The distance to the next band is the least at one k-point, among the states within 0.1 eV of the edge.", "A density-of-states mass is that of one band with both spins which would hold as many carriers.", "Spin–orbit coupling on its heavy atoms can change the masses markedly.", "Spin–orbit coupling splits a degenerate valence top, and can make the holes' density-of-states mass lighter.", "The moments are held in their order, which a real crystal may have lost at 300 K. Another order, even of nearly the same energy, can halve or double a heavy mass.", "Values are capped at 50 mₑ. A heavier mass is only rough, and the interpolation's noise can make it far too light.", "The remaining notes are on the crystal's structure and ground state.", "r²SCAN can choose the wrong magnetic order, or give one to a crystal that really has none."], "caution": "Some of these results are doubtful; see the notes after them.", "values": {"electron_mass_mₑ": 20, "electron_masses_by_direction_mₑ": {"in the ab plane": 14, "along c": "over 50"}, "electron_density_of_states_mass_mₑ": 10, "effective_density_of_conduction_states_at_300_K_per_cm3": 8e+20, "conduction_bottom_at": "A", "distance_to_the_next_conduction_band_of_its_spin_eV": 0.04, "distance_to_the_conduction_bottom_of_the_other_spin_eV": 0.97, "hole_mass_mₑ": "over 50", "hole_masses_by_direction_mₑ": {"in the ab plane": "over 50", "along c": "over 50"}, "hole_density_of_states_mass_mₑ": 29, "effective_density_of_valence_states_at_300_K_per_cm3": 3.9e+21, "valence_top_at": "A", "distance_to_the_next_valence_band_of_its_spin_eV": 0.0, "distance_to_the_valence_top_of_the_other_spin_eV": 0.22}, "structure": {"cell": {"a": 5.596, "c": 5.865}, "sites": [["Tl", "1a", 0, 0, 0], ["Cu", "1d", "1/3", "2/3", 0.5], ["Tc", "1f", "2/3", "1/3", 0.5], ["F", "6l", 0.386, 0.0328, 0.6845]], "relaxed_in": "r²SCAN", "starting_structure": "a calculated one from the Alexandria database"}, "ground_state": {"method": "r²SCAN", "program": "dft", "energy_above_hull_meV_per_atom": 98, "magnetic_order": "ferromagnetic", "kind_of_order_is_decided_in_this_method": false}, "notes_on_the_results": {"notes": ["Electrons, whose edge lies at A: 14.2 mₑ in the ab plane and 120 along c, with a harmonic mean of 20.2. Their density-of-states mass, that of one band with both spins which would hold as many carriers as all their valleys do, is 10.0 mₑ. At the edge's own wavevector, the next band of its spin lies 0.17 eV higher. Among the states within 0.1 eV of the edge, that vertical distance falls to about 0.04 eV. The other spin's edge lies about 0.97 eV higher.", "Holes, whose edge lies at A: 84 mₑ in the ab plane and 130 along c, with a harmonic mean of 94. Their density-of-states mass, that of one band with both spins which would hold as many carriers as all their valleys do, is 29.1 mₑ. Two bands of one spin meet at the edge, to within 5 meV. The other spin's edge lies about 0.22 eV lower.", "The gap of these bands, 0.44 eV, is well under HSE06's, 1.85, so their edges may be other states than the real ones, or have other shapes.", "The remaining notes are on the crystal's structure and ground state.", "The magnetic order is undecided, since the lowest states are too close to rank with confidence.", "Without a U, the gap in r²SCAN of a compound with moments on an open d shell can be several times too narrow."], "on_the_method": {"known_error": "We have no test on magnets or on bands as narrow as its electrons' and holes', whose masses depend strongly on the functional, and whose real carriers often hop as small polarons."}}, "run_times": {"this_property": ["r²SCAN single point with band energies, 4 runs (9 atoms, 392 k-points, spin-polarised): from 22 s (bands at 40 k-points) to 60 s (bands at 320 k-points) on 16 vCPUs (Intel Xeon), summing to 2.7 min.", "r²SCAN single point with band energies (9 atoms, 392 k-points, bands at 1 k-point, spin-polarised): 56 s on 4 vCPUs (Intel Xeon).", "BoltzTraP2, band interpolation and Boltzmann transport (9 atoms, 7 bands, 67 irreducible k-points): 7 s on 4 vCPUs (AMD EPYC).", "Together these used 47 vCPU-minutes."]}}